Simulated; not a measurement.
{"formula": "CoPd2Te2", "space_group": "Ibam", "property": "phonon-limited electrical resistivity", "method": {"name": "An attempt at harmonic phonons and their coupling to each spin's electrons by linear response in PBEsol, without spin–orbit coupling", "program": "dft", "known_error": "It leaves out magnons and disorder of the spins, and in our tests it gave 0.24 to 0.79 times the measured resistivities of seven magnets that are ordered at 300 K, and Fe's current a polarisation of 21%, against 77% measured in a film (arXiv:2412.20531)."}, "notes": ["It's in PBEsol since we don't run r²SCAN's linear response on magnets.", "The remaining notes are on the crystal's structure and ground state.", "r²SCAN puts the magnetic metals Cr, Fe and Co too low in energy beside many of their compounds, so this crystal's energy above the hull may be too high."], "caution": "The crystal's structure or ground state is in some doubt; see the notes after the results.", "structure": {"cell": {"a": 6.307, "b": 11.152, "c": 5.219}, "sites": [["Co", "4a", 0, 0, 0.25], ["Pd", "8j", 0.1319, 0.3935, 0], ["Te", "8j", 0.2163, 0.1422, 0]], "relaxed_in": "r²SCAN", "starting_structure": "a calculated one from the Materials Project"}, "values": {"resistivity_300K_microohm_cm": null}, "ground_state": {"method": "r²SCAN", "program": "dft", "energy_above_hull_meV_per_atom": 72, "magnetic_order": "antiferromagnetic", "kind_of_order_is_decided_in_this_method": false}, "notes_on_the_results": {"notes": ["No value is given. PBEsol loses its moments, so the response would be of another state than the ground state's. Either state may be the real one.", "The remaining notes are on the crystal's structure and ground state.", "The magnetic order is undecided, since the lowest states are too close to rank with confidence. DFT often gives a metal weak moments that the real one lacks, so this one's may not be real."]}, "run_times": {"this_property": ["PBEsol single point (20 atoms, 30 k-points, spin-polarised): 33 s on 4 vCPUs (AMD EPYC).", "PBEsol single point (20 atoms, 252 k-points, spin-polarised): 55 s on 16 vCPUs (Intel Xeon).", "PBEsol relaxation, 2 runs (20 atoms): 34 s (120 k-points, 7 steps) and 2.4 min (252 k-points, 3 steps) on 16 vCPUs (Intel Xeon).", "Together these used 64 vCPU-minutes."]}}